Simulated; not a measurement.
{"formula": "InNpBr4", "space_group": "C2/c", "property": "relaxed structure and formation energy", "method": {"name": "r²SCAN+rVV10", "program": "dft", "known_error": "On compounds of Pa to Cm in our tests, with or without rVV10, it missed over 50 measured formation enthalpies by 0.07 to 0.08 eV per atom and 147 volumes by 2.2% on average."}, "notes": ["A learned potential took the relaxation's first steps, and DFT finished it. No distortion of lower symmetry was looked for, except any that an order of spins or orbitals brings, so the crystal may be unstable against one.", "The values with spin–orbit coupling rest on a further run, with no atom moved and the spins started along c. All the others leave it out. With Pa to Cm we haven't tested the coupling's effect on the formation energy against measurement, and it can differ much between functionals and between programs.", "The hull is built from a list of measured and predicted phases of these elements, in the same method. Most of those were relaxed by a learned potential and then loosely by DFT, which in a few left the potential's cell as it was.", "In our tests the cohesive energies of Th to Cm missed by up to 1 eV per atom.", "A label such as Br1 counts that element's sites, in the structure's order.", "The formation energy is relative to fcc In, α-Np and solid Br₂.", "Our list of phases has no other structure of this formula, so none was compared.", "A partly filled 5f shell has several states in r²SCAN, and a calculation can end in one that is up to 0.1 eV per atom above the lowest, with another gap and another ranking of the magnetic orders.", "The moments on neptunium are the spins alone, without the orbital moment, which opposes the spin and is usually as large or larger. The real moments on neptunium, and their order, may be quite different, or they may vanish.", "Neptunium has no stable isotope, so this crystal is radioactive.", "r²SCAN+rVV10 can choose the wrong magnetic order, or give one to a crystal that really has none."], "caution": "Some of these results are doubtful; see the notes after them.", "values": {"formation_energy_eV_per_atom": -1.476, "energy_above_hull_meV_per_atom": 76, "cohesive_energy_eV_per_atom": 3.72, "band_gap_eV": 1.73, "gap_is_direct": true, "least_direct_gap_eV": 1.73, "density_g_per_cm3": 5.18, "volume_Å3_per_atom": 35.87, "magnetic_order": "ferromagnetic", "kind_of_order_is_decided_in_this_method": false, "net_moment_μB_per_formula_unit": 4.0, "formation_energy_with_spin_orbit_eV_per_atom": -1.432, "band_gap_with_spin_orbit_eV": 1.65, "dimensions_of_bonding": 3, "is_polar": false, "nearest_neighbours_Å": {"Np–Br": 2.83, "In–Br": 3.19}, "neighbours": {"In": "8 Br at 3.19 to 3.74 Å", "Np": "6 Br (2 at 2.83, 2 at 2.91 and 2 at 2.98 Å)", "Br1": "1 Np at 2.83 Å and 2 In at 3.19 and 3.20 Å", "Br2": "2 Np at 2.91 and 2.98 Å (100° apart) and 2 In at 3.45 and 3.74 Å"}, "lowest_mixture_of_other_formulas": [{"formula": "In2NpBr5", "space_group": "Pnma", "share_of_atoms": 0.667, "formation_energy_eV_per_atom": -1.352, "structure_is_from": "Alexandria"}, {"formula": "NpBr3", "space_group": "P6_3/m", "share_of_atoms": 0.333, "formation_energy_eV_per_atom": -1.952, "structure_is_from": "the Materials Project"}], "energy_above_that_mixture_meV_per_atom": 76}, "structure": {"cell": {"a": 9.806, "b": 15.175, "c": 7.305, "beta": 127.63}, "sites": [["In", "4e", 0, 0.1454, 0.25], ["Np", "4e", 0, 0.5874, 0.25], ["Br", "8f", 0.1633, 0.2806, 0.6721], ["Br", "8f", 0.2307, 0.4659, 0.2332]], "relaxed_in": "r²SCAN+rVV10", "before_relaxation": {"source": "a calculated one from the Alexandria database", "space_group": "C2/c", "cell": {"a": 10.116, "b": 15.675, "c": 7.307, "beta": 125.86}, "sites": [["In", "4e", 0, 0.1598, 0.25], ["Np", "4e", 0, 0.5798, 0.25], ["Br", "8f", 0.158, 0.2907, 0.6714], ["Br", "8f", 0.2152, 0.4592, 0.2289]]}}, "notes_on_the_results": {"notes": ["Another state ties with parallel spins, which are shown by convention.", "Through its 8 Br, In shares edges with 4 In and 4 Np, and corners with 4 Np. Through its 6 Br, Np shares edges with 4 In and 2 Np, and corners with 4 In.", "The magnetic order is undecided, since the lowest states are too close to rank with confidence.", "The gap depends on the order: in r²SCAN+rVV10 and on the same k-points, another state, with opposed spins and no net moment, has a gap that is 0.10 eV wider.", "The band gap is direct, at a point near k = (0.3, 0.07, 0.09). Both edges of the gap belong to the majority spin. The conduction bands are as low at Γ, to within 0.01 eV. r²SCAN puts the filled 5f levels of neptunium too high and the empty ones too low, so the real gap may be much wider than r²SCAN's, as it was by 1.5 to 2 eV in our tests of three dioxides. Here k is in the reciprocal axes of the conventional cell."]}, "run_times": {"relaxation_and_ground_state": ["The learned potential PET-OMat, first guess at the structure, which DFT may not use (12 atoms): 8 s on 4 vCPUs (AMD EPYC).", "r²SCAN+rVV10 single point, 5 runs (12 atoms, spin-polarised): from 94 s (24 k-points, light settings) to 4.3 min (24 k-points) on 4 vCPUs (Intel Xeon), summing to 13 min.", "r²SCAN+rVV10 single point, 7 runs (24 atoms, spin-polarised, light settings): from 32 s (16 k-points) to 85 s (12 k-points) on 16 vCPUs, summing to 5.7 min.", "r²SCAN+rVV10 relaxation, 5 runs (spin-polarised): from 2.5 min (12 atoms, 96 k-points, 2 steps) to 9.1 min (24 atoms, 48 k-points, 2 steps) on 16 vCPUs (Intel Xeon), summing to 29 min.", "r²SCAN+rVV10 single point with band energies, 4 runs (12 atoms, spin-polarised): from 73 s (16 k-points, bands at 17 k-points) to 1.9 min (96 k-points, bands at 51 k-points) on 16 vCPUs (Intel Xeon), summing to 6.5 min.", "r²SCAN+rVV10+SOC single point with band energies (12 atoms, 16 k-points, bands at 17 k-points): 2.8 min on 16 vCPUs (Intel Xeon).", "Together these used 13 vCPU-hours."]}}